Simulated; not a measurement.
{"formula": "Ni3Al", "space_group": "Pm-3m", "property": "a first look at the mean thermal expansion and, from orthorhombic up, each axis's", "method": {"name": "quasi-harmonic phonons in a learned potential, starting from the crystal as relaxed in r²SCAN", "program": "the learned potential PET-OMat", "settings": {"potential": "PET-OMat"}, "run_in": "PET-OMat", "by_quantity": ["bulk modulus: PET-OMat, Reuss's bound at 300 K, on a structure that the potential relaxed and DFT didn't", "Grüneisen parameter, linear thermal expansion: PET-OMat, quasi-harmonic to first order, on a structure that the potential relaxed and DFT didn't, at 300 K", "heat capacity: PET-OMat, quasi-harmonic to first order, at constant pressure, on a structure that the potential relaxed and DFT didn't, at 300 K", "mean linear thermal expansion: PET-OMat, quasi-harmonic to first order, on a structure that the potential relaxed and DFT didn't"], "in_general": "The potential, not DFT, relaxes the crystal, whose phonons are calculated with it pulled and pushed. Grüneisen's relation gives the expansion, at the volume of 0 K. A potential's phonons can change erratically with strain. Which axis expands most is often wrong. The potential gives the forces and stresses. Our own scripts relax the crystal and take its compliance and force constants by finite differences, phonopy interpolates those, and the scripts sum over the modes.", "caveats": ["This first-order formula was chosen here over the full quasi-harmonic one because it matched measured expansions better, and this crystal may have been among those compared."]}, "notes": ["Thermal expansion, quasi-harmonic to first order, in the learned potential PET-OMat, which learned PBE. The potential itself relaxed the crystal, to 11.23 Å³ per atom, and every value here is for that structure, which DFT didn't relax. The phonons are on a dense mesh, with the crystal pulled and pushed a little. It leaves out electrons, spins, defects, melting and other changes of phase, and any anharmonicity beyond the modes' shift with strain. PET-OMat takes no spins as input, and learned mostly from parallel ones."], "values": {"mean_linear_thermal_expansion_at_300_K_by_a_learned_potential_in_10⁻⁶/K": 10.9, "mean_linear_thermal_expansion_from_300_to_1000_K_by_a_learned_potential_in_10⁻⁶/K": 11.7, "mean_Grüneisen_parameter_at_300_K_by_a_learned_potential": 1.8, "thermal_pressure_coefficient_at_300_K_by_a_learned_potential_in_MPa/K": 5.99, "Reuss_bulk_modulus_at_300_K_by_a_learned_potential_in_GPa": "177.9 (and 188.2 at 0 K without vibrations)", "heat_capacity_at_constant_pressure_at_300_K_by_a_learned_potential_in_J/(K·mol_of_atoms)": 23.0, "thermal_expansion_along_a_at_300_K_by_a_learned_potential_in_10⁻⁶/K": 10.9, "thermal_expansion_along_b_at_300_K_by_a_learned_potential_in_10⁻⁶/K": 10.9, "thermal_expansion_along_c_at_300_K_by_a_learned_potential_in_10⁻⁶/K": 10.9}, "structure": {"cell": {"a": 3.526}, "sites": [["Ni", "3c", 0, 0.5, 0.5], ["Al", "1a", 0, 0, 0]], "relaxed_in": "r²SCAN", "starting_structure": "a calculated one from the Materials Project"}, "notes_on_the_results": {"notes": ["At 300 K the mean linear coefficient is 10.9 × 10⁻⁶/K. The mean coefficient is 5.7 at 100 K, 9.7 at 200 K, 11.4 at 400 K, 11.6 at 500 K, 11.8 at 700 K, 12.0 at 1000 K and 12.0 at 1300 K, and averages 11.7 from 300 to 1000 K. The modes and the stiffness are kept as at 0 K, so a real crystal's coefficient usually rises further when hot.", "At 300 K the coefficient is the mean Grüneisen parameter, 1.80, times the heat capacity, 3.32 J/(K cm³), over three times the bulk modulus, 183.2 GPa by Reuss's bound, all at the volume that zero-point motion gives at 0 K. The first two multiply to the thermal pressure coefficient, by which the pressure rises at fixed volume: 5.99 MPa/K.", "The lowest third of the modes, at 143 cm⁻¹ on average and with 91% of their kinetic energy on Ni, have a Grüneisen parameter of 1.62, and add 3.5 × 10⁻⁶/K to the mean coefficient. For the middle third (207 cm⁻¹, 92% on Ni) those are 1.85 and 3.8, and for the highest (305 cm⁻¹, 58% on Al) 1.96 and 3.6.", "Zero-point motion changes the static crystal's volume by +0.58%, and warming to 300 K by a further +0.62%. That takes the bulk modulus from the static crystal's 188.2 GPa to 177.9. The heat capacity at 300 K is 22.6 J/(K·mol of atoms) at constant volume, and 23.0 at constant pressure."]}, "run_times": {"this_calculation": ["The learned potential PET-OMat, relaxation (4 atoms): 6 s on 4 vCPUs (AMD EPYC).", "The learned potential PET-OMat, relaxation, and quasi-harmonic phonons in supercells (4-atom unit cell): 31 s on 4 vCPUs (AMD EPYC).", "Together these used 2.5 vCPU-minutes."]}}